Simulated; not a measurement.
{"formula": "ZnCoF4", "space_group": "P2_1/c", "property": "electric field gradients and quadrupole couplings", "method": {"name": "r²SCAN+U (U = 2.3 eV on Co)", "program": "dft", "known_error": "In our tests on 74 crystals, none a known magnet or with a U, 83 quadrupole couplings lay typically 10% from the measured ones, but small ones can be far off, and in four salts with nearly degenerate d orbitals Fe's Mössbauer splittings were mostly 1.6 to 3 times too large."}, "notes": ["The gradients are for atoms at rest. Vzz is the tensor's principal value of largest size. A coupling is the size of eQVzz/h, for the isotope's tabulated quadrupole moment Q (Stone, IAEA, INDC(NDS)-0833, 2021). A site's number counts its element's sites in the structure's order.", "The gradients are those of the magnetic state, whose order, uneven filling of the orbitals or slight distortion can give a site a gradient or an asymmetry that the structure's symmetry forbids. Where it makes a site's atoms differ, the largest is given. An NQR line leaves out the hyperfine field of that order, which would split it.", "The remaining notes are on the crystal's structure and ground state.", "In our tests on five chlorides and bromides, the gap in r²SCAN with a U was up to 1.5 eV too narrow. We have tested no fluoride, whose gap may be several eV too narrow.", "r²SCAN+U can choose the wrong magnetic order, or give one to a crystal that really has none."], "caution": "The crystal's structure or ground state is in some doubt; see the notes after the results.", "structure": {"cell": {"a": 5.661, "b": 4.698, "c": 5.655, "beta": 112.05}, "sites": [["Zn", "2a", 0, 0, 0], ["Co", "2d", 0.5, 0, 0.5], ["F", "4e", 0.1506, 0.197, 0.345], ["F", "4e", 0.3464, 0.6944, 0.6485]], "relaxed_in": "r²SCAN+U (U = 2.3 eV on Co)", "starting_structure": "a calculated one from the Alexandria database"}, "values": {"sites": {"Zn": {"Vzz_1e21_V_per_m2": 2.1, "asymmetry": 0.24, "isotope": "67Zn", "quadrupole_coupling_size_MHz": 6.2, "highest_NQR_line_MHz": 1.84}, "Co": {"Vzz_1e21_V_per_m2": -9.74, "asymmetry": 0.08, "Vzz_axis": "at 90° to its shortest bond (to F)", "isotope": "59Co", "quadrupole_coupling_size_MHz": 98.9, "highest_NQR_line_MHz": 21.2}, "F1": {"Vzz_1e21_V_per_m2": -8.07, "asymmetry": 0.39}, "F2": {"Vzz_1e21_V_per_m2": -7.35, "asymmetry": 0.46}}}, "ground_state": {"method": "r²SCAN+U", "program": "dft", "energy_above_hull_meV_per_atom": 0, "magnetic_order": "antiferromagnetic"}, "notes_on_the_results": {"notes": ["By Löwdin's projections, Co's d orbitals hold 7.18 electrons, and dxy + dx²−y² − (dxz + dyz)/2 − dz² is −0.33, with z along the axis of Vzz. These counts move charge from anions to cations, so they compare only between sites with like neighbours, and to about 0.03 electron. A positive imbalance makes Vzz more positive, but uneven p orbitals, which aren't counted, often outweigh it.", "The remaining notes are on the crystal's structure and ground state.", "The electrons with a U may settle in several states, and this is the lowest that a search found in this cell."]}, "run_times": {"this_property": ["r²SCAN+U single point with electric field gradients (24 atoms, 128 k-points, spin-polarised): 24 s on 16 vCPUs (AMD EPYC).", "r²SCAN+U single point (24 atoms, 128 k-points, spin-polarised): 49 s on 16 vCPUs (AMD EPYC).", "Together these used 19 vCPU-minutes."]}}